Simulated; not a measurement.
{"formula": "Sr2TmRuO6", "space_group": "P2_1/c", "property": "electric field gradients and quadrupole couplings", "method": {"name": "r²SCAN", "program": "our DFT code", "known_error": "In our tests on 74 crystals, none a known magnet or with a U, 83 quadrupole couplings lay typically 10% from the measured ones, but small ones can be far off, and in four salts with nearly degenerate d orbitals Fe's Mössbauer splittings were mostly 1.6 to 3 times too large."}, "notes": ["The gradients are for atoms at rest. Vzz is the tensor's principal value of largest size. A coupling is the size of eQVzz/h, for the isotope's tabulated quadrupole moment Q (Stone, IAEA, INDC(NDS)-0833, 2021). A site's number counts its element's sites in the structure's order.", "The gradients are those of the magnetic state, whose order, uneven filling of the orbitals or slight distortion can give a site a gradient or an asymmetry that the structure's symmetry forbids. Where it makes a site's atoms differ, the largest is given. An NQR line leaves out the hyperfine field of that order, which would split it.", "Any hyperfine field from the 4f moments of Tm is left out.", "The remaining notes are on the crystal's structure and ground state.", "Tm is calculated as trivalent, with its 4f electrons held in the core, so their moment and levels are left out. Its PAW file is pslibrary's, regenerated with an added f projector that was set by agreement with VASP.", "Tm's empty 4f level may really lie below the conduction band, and narrow the gap.", "r²SCAN can choose the wrong magnetic order, or give one to a crystal that really has none."], "caution": "Some of these results are doubtful; see the notes after them.", "structure": {"cell": {"a": 5.738, "b": 5.754, "c": 9.916, "beta": 125.09}, "sites": [["Sr", "4e", 0.2568, 0.0283, 0.7508], ["Tm", "2a", 0, 0, 0], ["Ru", "2d", 0.5, 0, 0.5], ["O", "4e", 0.1979, 0.0135, 0.2642], ["O", "4e", 0.2677, 0.7055, 0.0346], ["O", "4e", 0.3321, 0.2313, 0.0355]], "relaxed_in": "r²SCAN", "starting_structure": "a calculated one from the Materials Project"}, "values": {"sites": {"Sr": {"Vzz_1e21_V_per_m2": -4.13, "asymmetry": 0.55, "isotope": "87Sr", "quadrupole_coupling_size_MHz": 30.5, "highest_NQR_line_MHz": 4.95}, "Tm": {"Vzz_1e21_V_per_m2": null}, "Ru": {"Vzz_1e21_V_per_m2": 0.4, "asymmetry": 0.98, "isotope": "101Ru", "quadrupole_coupling_size_MHz": 4.5, "highest_NQR_line_MHz": 1.19}, "O1": {"Vzz_1e21_V_per_m2": 5.53, "asymmetry": 0.2, "Vzz_axis": "towards a neighbouring Ru", "isotope": "17O", "quadrupole_coupling_size_MHz": 3.42, "highest_NQR_line_MHz": 1.02}, "O2": {"Vzz_1e21_V_per_m2": 5.46, "asymmetry": 0.24, "Vzz_axis": "towards a neighbouring Ru", "isotope": "17O", "quadrupole_coupling_size_MHz": 3.38, "highest_NQR_line_MHz": 1.0}, "O3": {"Vzz_1e21_V_per_m2": 5.57, "asymmetry": 0.26, "Vzz_axis": "towards a neighbouring Ru", "isotope": "17O", "quadrupole_coupling_size_MHz": 3.45, "highest_NQR_line_MHz": 1.02}}}, "ground_state": {"method": "r²SCAN", "program": "our DFT code", "energy_above_hull_meV_per_atom": 0, "magnetic_order_without_4f_moments": "antiferromagnetic"}, "notes_on_the_results": {"notes": ["In 10²¹ V/m², Vzz comes out as +1.79 (asymmetry 0.64) at Tm. That isn't given as a value, since the 4f electrons are frozen as a round shell, which leaves out their own gradient.", "By Löwdin's projections, O1's p orbital along the axis of Vzz holds 1.55 electrons, and the two across it 1.70 each on average; O2's p orbital along the axis of Vzz holds 1.55 electrons, and the two across it 1.70 each on average; O3's p orbital along the axis of Vzz holds 1.55 electrons, and the two across it 1.70 each on average. These counts move charge from anions to cations, so they compare only between sites with like neighbours, and to about 0.03 electron. In our tests an imbalance of under 0.2 electron followed the gradient poorly.", "Where the asymmetry is near 1, Vzz's sign and axis say little.", "The remaining notes are on the crystal's structure and ground state.", "Without a U, the gap in r²SCAN of a compound with moments on an open d shell can be several times too narrow.", "The ground state leaves out spin–orbit coupling, which is strong on Ru, and can change or remove the moments, and with them the order and any gap."]}, "run_times": {"this_property": ["Our DFT code, r²SCAN single point with electric field gradients (20 atoms, 150 k-points, spin-polarised): 39 s on 16 vCPUs (AMD EPYC).", "Our DFT code, r²SCAN single point (20 atoms, 150 k-points, spin-polarised): 41 s on 16 vCPUs (AMD EPYC).", "Together these used 21 vCPU-minutes."]}}